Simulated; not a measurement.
{"formula": "AgCu(SO4)2", "space_group": "C2/m", "property": "lattice thermal conductivity", "of": {"temperature_K": 300}, "method": {"name": "the phonons' Boltzmann equation by relaxation times, with three-phonon and isotope scattering but none by electrons or spins, and wave-like tunnelling between branches, on forces from r²SCAN", "program": "The DFT code and phono3py 4.13, with our own scripts for the force constants", "known_error": "In our tests near 300 K, some in PBEsol, crystals that were too anharmonic for this method or had imaginary modes came out at 0.3 to 4 times the measured value."}, "notes": ["Ag and Cu are ordered here on sites with like surroundings, over which a real sample may mix them at random. The conductivity is the ordered model's. Scattering by disorder is left out, so the disordered alloy's may be several times lower, above all where it mixes unlike masses.", "The forces are those of the antiferromagnetic state that was calculated, at 0 K. Heat that the spins carry is left out, and so is their scattering of phonons. That scattering would lower the lattice's part, above all where the spins are disordered. In r²SCAN the crystal has no gap, or one of under 0.1 eV. Heat that electrons carry, which is most of a good metal's, is left out, and so is their scattering of phonons. In our test, InAs, InSb and black phosphorus, whose calculated gaps are under 0.1 eV, came within 13% of their measured conductivities. Cu, TiC and θ-TaN came within 15% of the lattice's part in published calculations that have that scattering, but W was 4 times as high. Al was about 2 to 3.5 times as high as published even without it. TiN, HfN, TaC and NbC, which were checked for their high values, were 4 to 9 times as high as published lattice parts.", "An element's sites are numbered in the order in which the structure lists them.", "The supercells' electrons are smeared by 0.2 eV, which weakens any anomaly that comes from the Fermi surface.", "Wavevectors q are in the reciprocal axes of the conventional cell.", "The remaining notes are on the crystal's structure and ground state.", "r²SCAN binds monovalent Cu in oxides too weakly against divalent Cu and the metal, by about 0.1 eV for each Cu atom in our test against measurement. So it makes Cu₂O unstable against CuO and Cu, though the real one is stable.", "Without a U, r²SCAN can turn an insulating oxide or halide with moments into a metal.", "r²SCAN can give a metal moments that are too large, or that the real one lacks, and can choose the wrong order."], "caution": "Some of these results are doubtful; see the notes after them.", "values": {"conductivity_W_per_m_K": null}, "structure": {"cell": {"a": 7.898, "b": 5.243, "c": 6.982, "beta": 89.49}, "sites": [["Ag", "2a", 0, 0, 0], ["Cu", "2c", 0, 0, 0.5], ["S", "4i", 0.3543, 0, 0.2763], ["O", "4i", 0.2399, 0, 0.4437], ["O", "4i", 0.27, 0, 0.0908], ["O", "8j", 0.0354, 0.2682, 0.7136]], "relaxed_in": "r²SCAN", "starting_structure": "a calculated one, made by putting other elements into a structure from the Materials Project or the Crystallography Open Database and relaxing it with the learned potential PET-OMat"}, "ground_state": {"method": "r²SCAN", "program": "dft", "energy_above_hull_meV_per_atom": 11, "magnetic_order": "antiferromagnetic", "kind_of_order_is_decided_in_this_method": false}, "notes_on_the_results": {"notes": ["The conductivity isn't settled, since the fitted force constants give imaginary phonons, among them one of 27i cm⁻¹ at the zone-boundary point q = (1, 0, 0) (in the Brillouin zone of C2/m), with 95% of its kinetic energy on O (80% on O3), so the crystal may be unstable at 0 K in this method, though the error from the fit or the k-points can be as large in a soft mode.", "With the imaginary modes simply left out, phono3py gives 1.6 W/(m K) at 300 K, as a mean over directions, with principal values from 1.1 to 1.9. That is by relaxation times and tunnelling, and without four-phonon scattering. It may be far off, and counts as no value. In our test in DFT, five real crystals with modes of up to 110i cm⁻¹ came out at 0.3 to 1.9 times their measured conductivities.", "Its harmonic spectrum, by frozen waves, leaves it unsettled whether any mode is imaginary. The lowest came out at 11i cm⁻¹ at q = (0, 0, 1/6).", "The remaining notes are on the crystal's structure and ground state.", "The magnetic order is undecided, since the lowest states are too close to rank with confidence.", "A non-collinear magnetic order, of which none was calculated, is likely to be lower."]}, "run_times": {"this_property": ["Drawing of randomly displaced supercells: 3 s on 4 vCPUs (Intel Xeon).", "r²SCAN single point, 62 runs (spin-polarised): from 58 s (72 atoms, 3×3×3 k-mesh) to 6.9 min (120 atoms, 36 k-points) on 16 vCPUs (AMD EPYC), summing to 2.7 h.", "phono3py, harmonic phonons, after a fit of force constants to given forces (12 atoms, 630 q-points): 75 s on 16 vCPUs (AMD EPYC).", "phono3py, phonon Boltzmann transport by relaxation times with three-phonon scattering, after a fit of force constants to given forces (12 atoms, 630 q-points): 2.5 min on 16 vCPUs (Intel Xeon).", "Together these used 44 vCPU-hours."]}}